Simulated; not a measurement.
{"formula": "Cs2PbTa2O7", "space_group": "Imm2", "property": "spin–orbit splittings at the band edges", "method": {"name": "r²SCAN with spin–orbit coupling", "program": "dft", "known_error": "In our tests on 11 semiconductors with no atom heavier than tellurium, r²SCAN's split-off energies were typically 5% under the measured ones (in Carrier and Wei, arXiv:cond-mat/0403409), while its gaps are usually too narrow, and its spin splittings have had only one test against measurement (Sakano et al., arXiv:1205.3005)."}, "notes": ["The bands, and so the gap, were made self-consistent with spin–orbit coupling, with no atom moved.", "Coordinates of k are in the reciprocal axes of the conventional cell.", "The remaining notes are on the crystal's structure and ground state.", "In a wide-gap oxide of Ti, V, Nb, Ta, Mo or W, the gap in r²SCAN is typically 0 to 15% below the measured edge of absorption, by our tests."], "structure": {"cell": {"a": 4.014, "b": 24.018, "c": 4.101}, "sites": [["Cs", "4d", 0, 0.1911, 0], ["Pb", "2a", 0, 0, 0.0716], ["Ta", "4d", 0, 0.4122, 0.0178], ["O", "2b", 0, 0.5, 0.9483], ["O", "4d", 0, 0.0805, 0.4734], ["O", "4d", 0, 0.3356, 0.9882], ["O", "4d", 0, 0.4174, 0.4805]], "relaxed_in": "r²SCAN", "starting_structure": "a guess, made by putting other elements into another crystal's structure, and relaxing or resizing it with learned potentials"}, "values": {"r²SCAN_gap_without_the_coupling_eV": 3.27, "r²SCAN_gap_with_the_coupling_eV": 3.22, "valence_top_at": "near k = (0.01, 0.44, 0.5)", "conduction_bottom_at": "near k = (0.03, 0.03, 0)", "valence_spin_splitting_meV": 6, "valence_spin_splitting_coefficient_α_eV_Å": 0.14, "conduction_spin_splitting_meV": 54, "conduction_spin_splitting_coefficient_α_eV_Å": 0.51}, "ground_state": {"method": "r²SCAN", "program": "dft", "energy_above_hull_meV_per_atom": 18, "magnetic_order": "none"}, "notes_on_the_results": {"notes": ["Without the coupling, neither edge is a threefold level that lies clear of the other bands, so no split-off energy is given.", "Spins at the valence edge: the band's two branches lie 6.2 meV apart. The edge lies 0.028 Å⁻¹ from the zone-boundary point k = (0, 0.5, 0.5), where time reversal makes them meet, and 1.4 meV higher than the band there. Near that point they part by 2αk, with a linear coefficient α of 0.14 eV Å along [1 0 0] and next to nothing across it. The spins keep mostly to one axis, along [0 3 −1]. Their component along it makes up 100% of their squared length, with each direction of k weighted by its splitting squared. Rashba's pattern makes up 50% of the spins' squared length, with the same weights.", "Spins at the conduction edge: the band's two branches lie 54 meV apart. The edge lies 0.055 Å⁻¹ from Γ, where time reversal makes them meet, and 14 meV lower than the band there. Near Γ they part by 2αk, with a linear coefficient α of 0.51 eV Å along [1 0 0] and next to nothing across it. The spins keep mostly to one axis, along [0 1 0]. Their component along it makes up 100% of their squared length, with each direction of k weighted by its splitting squared. Rashba's pattern makes up 50% of the spins' squared length, with the same weights."]}, "run_times": {"this_property": ["r²SCAN+SOC single point with band energies (12 atoms, 49 k-points, with a search for the band edges over many further k-points): 45 s on 16 vCPUs (Intel Xeon)."]}}